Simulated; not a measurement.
{"formula": "CsLuCr2O8", "space_group": "P-3m1", "property": "spin–orbit splittings at the band edges", "method": {"name": "r²SCAN with spin–orbit coupling", "program": "dft", "known_error": "In our tests on 11 semiconductors with no atom heavier than tellurium, r²SCAN's split-off energies were typically 5% under the measured ones (in Carrier and Wei, arXiv:cond-mat/0403409), while its gaps are usually too narrow, and its spin splittings have had only one test against measurement (Sakano et al., arXiv:1205.3005)."}, "notes": ["The bands, and so the gap, were made self-consistent with spin–orbit coupling, with no atom moved.", "The crystal has an inversion, which with time reversal keeps every level twofold, so no band's spins are split.", "r²SCAN puts lutetium's filled 4f level too high, so it may form the valence top here or mix into it, where a real crystal's doesn't.", "The remaining notes are on the crystal's structure and ground state.", "In a chromate or an alkali metal's vanadate, the gap in r²SCAN can be too wide, as four were by 15 to 23% in our tests."], "values": {"r²SCAN_gap_without_the_coupling_eV": 2.89, "r²SCAN_gap_with_the_coupling_eV": 2.87, "valence_top_at": "Γ", "conduction_bottom_at": "Γ", "valence_spin_splitting_meV": 0, "valence_spin_splitting_coefficient_α_eV_Å": 0, "conduction_spin_splitting_meV": 0, "conduction_spin_splitting_coefficient_α_eV_Å": 0}, "structure": {"cell": {"a": 5.704, "c": 8.191}, "sites": [["Cs", "1a", 0, 0, 0], ["Lu", "1b", 0, 0, 0.5], ["Cr", "2d", "1/3", "2/3", 0.272], ["O", "2d", "1/3", "2/3", 0.077], ["O", "6i", 0.1752, 0.8248, 0.3373]], "relaxed_in": "r²SCAN", "starting_structure": "a guess, made by putting other elements into a known structure and scaling its cell"}, "ground_state": {"method": "r²SCAN", "program": "dft", "energy_above_hull_meV_per_atom": 0, "magnetic_order": "none"}, "notes_on_the_results": {"notes": ["Without the coupling, neither edge is a threefold level that lies clear of the other bands, so no split-off energy is given."]}, "run_times": {"this_property": ["r²SCAN+SOC single point with band energies (12 atoms, 48 k-points, with a search for the band edges over many further k-points): 6 s on 16 vCPUs (Intel Xeon)."]}}